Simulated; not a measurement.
{"formula": "ScTaCoRu", "space_group": "F-43m", "property": "magnetocrystalline anisotropy and orbital moments", "method": {"name": "r²SCAN with spin–orbit coupling, by second variation with a local stand-in for r²SCAN's exchange–correlation kernel in the spins' response", "program": "dft", "known_error": "We haven't tested its orbital moments against measurements."}, "notes": ["Orbital moments are means over a site's atoms, within atomic spheres, in second variation, and positive where parallel to the atom's spin.", "The finest k-mesh has 729 points, with 47 empty bands and a smearing of 0.1 eV.", "The remaining notes are on the crystal's structure and ground state.", "r²SCAN puts the magnetic metals Cr, Fe and Co too low in energy beside many of their compounds, so one that has been made can seem unstable, most of all where that element is among its competing phases.", "r²SCAN can give a metal moments that are too large, or that the real one lacks, and can choose the wrong order."], "structure": {"cell": {"a": 6.275}, "sites": [["Sc", "4a", 0, 0, 0], ["Ta", "4b", 0.5, 0.5, 0.5], ["Co", "4c", 0.25, 0.25, 0.25], ["Ru", "4d", 0.75, 0.75, 0.75]], "relaxed_in": "r²SCAN", "starting_structure": "a calculated one from the Alexandria database"}, "values": {"anisotropy_constant_MJ_per_m3": null, "spin_magnetisation_T": 0.2, "orbital_moments_μB": {"spins along a": {"Sc": -0.01, "Ta": 0.013, "Co": 0.061, "Ru": 0.005}}}, "ground_state": {"method": "r²SCAN", "program": "dft", "energy_above_hull_meV_per_atom": 55, "magnetic_order": "ferromagnetic"}, "notes_on_the_results": {"notes": ["Spin–orbit coupling is added to the collinear state by second variation. In r²SCAN the spin moments within atomic spheres are Sc −0.09, Ta −0.11, Co 1.42, Ru 0.15 μB.", "The crystal and its order are cubic, so to second order in the coupling no direction is favoured. The fourth-order constant that is left isn't calculated. In a metal it is usually some hundredths of a MJ/m³, but can be much more where an atom has a large orbital moment."]}, "run_times": {"this_property": ["r²SCAN single point with force-theorem magnetic anisotropy (4 atoms, 9×9×9 k-mesh, spin-polarised): 33 s on 4 vCPUs (Intel Xeon)."]}}